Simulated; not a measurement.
{"material": "amorphous Al₀.₇Si₀.₃O₁.₆₅ on Ge", "family": "amorphous insulators on silicon, germanium and other cubic channels", "design": {"channel": "Ge", "host": "Al", "guest": "Si", "share": 0.3, "nitrogen": 0}, "what": "one periodic stack of amorphous Al₀.₇Si₀.₃O₁.₆₅ and Ge(001), with two interfaces", "formula": "Al40Ge88O110Si17", "method": "A stack is periodic, with two abrupt interfaces on Ge(001), and has no native oxide, interlayer, hydrogen or fixed charge. The insulator has just enough extra anions to take the electrons of the faces' cut bonds. The insulator was melted and quenched between the faces by the learned potential PET-MAD, with every mass set to 25 u, under restraints that keep the channel whole, its back bonds free of anions, the anions apart and the film unpolarised. Then r²SCAN relaxed it for up to about eight steps at one k-point, with the channel's inner planes held, and lined up the two sides by the potentials at their atoms. The insulator's edges are medians over 6 cells of the glass alone, which PET-MAD quenched and r²SCAN relaxed. They are from PBE0 with 1/ε∞ of exact exchange, in one snapshot of PET-MAD's zero-point and 300 K vibrations. The channel's edges are HSE06's at r²SCAN's lattice, with the valence edge raised as spin–orbit coupling raises r²SCAN's. The code is our DFT code, but for the channel's lattice and spin–orbit shift and the glass's ε∞, which are VASP's.", "check_against_measurements": {"summary": "This method failed its check, against internal photoemission from one group on 12 channels and photoemission from seven groups on silicon. Between channels, a change in the insulator's conduction edge over the channel's valence edge was 0.68 eV off (root mean square), where 0.5 was allowed and predicting no change gives 0.70. A change of insulator was 0.69 eV off for electrons, against 0.64, and 0.87 for holes, against 0.92. Without silica, both were about twice as far off as predicting no change. Against internal photoemission, the conduction edges of insulators other than silica lay 0.5 eV too low on silicon, on average, and 0.5 eV too high on germanium. Barriers for holes were 0.7 eV too high on average, and Al₂O₃'s and HfO₂'s on silicon 0.9 to 2.3 eV too high. Nine of the alloy channels weren't compared, SiGe among them. The channel's gap, which the barrier for electrons subtracts, is unchecked, as are the density, the permittivity and the bonds.", "properties": {}}, "caveats": ["The potential feels no long-range field, and it sets where the ions near the interface end up, and so the interface's dipole. Melting eight pairs again in r²SCAN moved their mean barriers by up to 0.7 eV, and the standard errors leave that out.", "A stack has a gap if r²SCAN gives it over 0.3 eV at its one k-point. The others are averaged in, and the mean is unsound if they are the majority.", "By our own rule, a cell is partly crystallised if its cations' strongest Bragg peak is over half a perfect crystal's. Glassy ones have 0.15 to 0.4 of it, and some lie between.", "The hybrid's gaps of these glasses can miss those of real films by about 2 eV either way. Silica's is 9.9 eV against a measured 8.9 (Afanas'ev and Stesmans, 2000)."], "against_photoemission": "This very pair wasn't compared. In the check's Al₂O₃ on Ge, the insulator's conduction edge over the channel's valence edge is 0.58 eV above one group's measured value, and the barrier for holes is 0.48 eV above what follows from that group's gap of the insulator. This design may miss by another amount.", "this_stack": {"electron_barrier_ev": 3.812, "hole_barrier_ev": 3.438, "r2scan_gap_at_one_k_point_ev": 0.635}, "mean_of_all_stacks": {"electron_barrier_ev": 3.551, "hole_barrier_ev": 3.696, "percent_with_a_gap": 90.0}, "partly_crystallised": false, "strongest_bragg_peak_of_the_cations": 0.198, "mean_atom_of_the_channel_faces": {"bonds_to_insulator_anions": 2.0, "bonds_to_insulator_cations": 0.062, "bonds_along_the_face": 0.0, "share_with_under_four_bonds": 0.0}, "largest_force_left_ev_angstrom": 0.115, "quench_ps": 14.1, "structure_from_learned_potential": {"lattice_angstrom": [[11.361, 0.0, 0.0], [0.0, 11.361, 0.0], [0.0, 0.0, 32.672]], "sites_fractional": [["Ge", 0.9764, 0.9705, 0.4274], ["Ge", 0.2588, 0.2651, 0.4445], ["Ge", 0.9956, 0.5241, 0.433], ["Ge", 0.2194, 0.744, 0.4295], ["Ge", 0.4894, 0.9881, 0.4421], ["Ge", 0.7678, 0.2611, 0.44], ["Ge", 0.4699, 0.4776, 0.4338], ["Ge", 0.7489, 0.7645, 0.4245], ["Ge", 0.1218, 0.3731, 0.3966], ["Ge", 0.3756, 0.1307, 0.3984], ["Ge", 0.1199, 0.8776, 0.384], ["Ge", 0.3668, 0.6239, 0.3919], ["Ge", 0.6196, 0.3657, 0.3954], ["Ge", 0.8758, 0.1315, 0.3915], ["Ge", 0.6059, 0.8819, 0.3894], ["Ge", 0.8625, 0.6217, 0.3862], ["Ge", 0.0024, 0.2521, 0.349], ["Ge", 0.2561, 0.0072, 0.3494], ["Ge", 0.9957, 0.7452, 0.3451], ["Ge", 0.2439, 0.4965, 0.3492], ["Ge", 0.4972, 0.2454, 0.35], ["Ge", 0.7464, 0.0033, 0.3489], ["Ge", 0.4934, 0.7464, 0.3478], ["Ge", 0.7399, 0.4895, 0.3482], ["Ge", 0.125, 0.125, 0.3043], ["Ge", 0.375, 0.375, 0.3043], ["Ge", 0.125, 0.625, 0.3043], ["Ge", 0.375, 0.875, 0.3043], ["Ge", 0.625, 0.125, 0.3043], ["Ge", 0.875, 0.375, 0.3043], ["Ge", 0.625, 0.625, 0.3043], ["Ge", 0.875, 0.875, 0.3043], ["Ge", 0.0, 0.0, 0.2608], ["Ge", 0.25, 0.25, 0.2608], ["Ge", 0.0, 0.5, 0.2608], ["Ge", 0.25, 0.75, 0.2608], ["Ge", 0.5, 0.0, 0.2608], ["Ge", 0.75, 0.25, 0.2608], ["Ge", 0.5, 0.5, 0.2608], ["Ge", 0.75, 0.75, 0.2608], ["Ge", 0.125, 0.375, 0.2173], ["Ge", 0.375, 0.125, 0.2173], ["Ge", 0.125, 0.875, 0.2173], ["Ge", 0.375, 0.625, 0.2173], ["Ge", 0.625, 0.375, 0.2173], ["Ge", 0.875, 0.125, 0.2173], ["Ge", 0.625, 0.875, 0.2173], ["Ge", 0.875, 0.625, 0.2173], ["Ge", 0.0, 0.25, 0.1739], ["Ge", 0.25, 0.0, 0.1739], ["Ge", 0.0, 0.75, 0.1739], ["Ge", 0.25, 0.5, 0.1739], ["Ge", 0.5, 0.25, 0.1739], ["Ge", 0.75, 0.0, 0.1739], ["Ge", 0.5, 0.75, 0.1739], ["Ge", 0.75, 0.5, 0.1739], ["Ge", 0.125, 0.125, 0.1304], ["Ge", 0.375, 0.375, 0.1304], ["Ge", 0.125, 0.625, 0.1304], ["Ge", 0.375, 0.875, 0.1304], ["Ge", 0.625, 0.125, 0.1304], ["Ge", 0.875, 0.375, 0.1304], ["Ge", 0.625, 0.625, 0.1304], ["Ge", 0.875, 0.875, 0.1304], ["Ge", 0.0005, 0.0063, 0.0859], ["Ge", 0.2509, 0.2514, 0.0873], ["Ge", 0.0042, 0.5018, 0.0859], ["Ge", 0.2529, 0.7537, 0.0848], ["Ge", 0.5082, 0.996, 0.0846], ["Ge", 0.757, 0.2453, 0.0864], ["Ge", 0.5027, 0.5011, 0.0881], ["Ge", 0.7551, 0.748, 0.0866], ["Ge", 0.1272, 0.3761, 0.0422], ["Ge", 0.3961, 0.1437, 0.0462], ["Ge", 0.1363, 0.8948, 0.0433], ["Ge", 0.395, 0.6365, 0.0438], ["Ge", 0.6428, 0.386, 0.0482], ["Ge", 0.8863, 0.135, 0.0383], ["Ge", 0.6377, 0.867, 0.0403], ["Ge", 0.8949, 0.6407, 0.0424], ["Ge", 0.97, 0.3087, 0.9894], ["Ge", 0.26, 0.0387, 0.0051], ["Ge", 0.0091, 0.783, 0.9975], ["Ge", 0.287, 0.4858, 0.008], ["Ge", 0.5204, 0.2773, 0.0015], ["Ge", 0.7882, 0.9738, 0.0006], ["Ge", 0.5423, 0.7187, 0.9931], ["Ge", 0.7589, 0.5172, 0.0052], ["Si", 0.7096, 0.905, 0.7119], ["O", 0.5881, 0.0029, 0.4837], ["O", 0.7756, 0.1877, 0.7627], ["Si", 0.707, 0.145, 0.8063], ["O", 0.5981, 0.971, 0.7328], ["O", 0.3571, 0.3196, 0.8002], ["Al", 0.6954, 0.246, 0.7186], ["Si", 0.9065, 0.4259, 0.5071], ["O", 0.452, 0.7169, 0.8587], ["Al", 0.0734, 0.6866, 0.5016], ["O", 0.2565, 0.6519, 0.8956], ["O", 0.8664, 0.8272, 0.8372], ["O", 0.5769, 0.6619, 0.6324], ["O", 0.6712, 0.1121, 0.551], ["O", 0.9119, 0.4613, 0.7528], ["O", 0.3287, 0.5546, 0.824], ["O", 0.4281, 0.4998, 0.895], ["O", 0.2711, 0.8667, 0.5526], ["Al", 0.2501, 0.9908, 0.8765], ["Al", 0.5843, 0.6658, 0.511], ["Al", 0.9226, 0.0168, 0.678], ["Si", 0.2025, 0.211, 0.9343], ["Al", 0.4657, 0.2482, 0.7745], ["Al", 0.4727, 0.0855, 0.6961], ["Al", 0.6132, 0.249, 0.5622], ["Al", 0.2496, 0.563, 0.5691], ["Al", 0.8172, 0.487, 0.7136], ["O", 0.7653, 0.2296, 0.8398], ["Al", 0.2353, 0.9678, 0.6732], ["Al", 0.0157, 0.5479, 0.7758], ["O", 0.3595, 0.0662, 0.5797], ["O", 0.9736, 0.8775, 0.6887], ["O", 0.4131, 0.732, 0.6905], ["O", 0.9677, 0.1072, 0.5339], ["Al", 0.0113, 0.0868, 0.5864], ["O", 0.8582, 0.4155, 0.9782], ["O", 0.5562, 0.3241, 0.5217], ["O", 0.0327, 0.9314, 0.572], ["Al", 0.4355, 0.722, 0.6373], ["Al", 0.0811, 0.2137, 0.523], ["O", 0.0434, 0.9815, 0.4744], ["O", 0.2273, 0.8665, 0.9122], ["Al", 0.5684, 0.9575, 0.8727], ["O", 0.5654, 0.5563, 0.552], ["O", 0.8402, 0.3847, 0.4637], ["O", 0.2133, 0.766, 0.4834], ["O", 0.7725, 0.0083, 0.6871], ["O", 0.7386, 0.0108, 0.812], ["O", 0.2502, 0.5051, 0.9574], ["Si", 0.763, 0.7688, 0.8644], ["Al", 0.9386, 0.2559, 0.6651], ["O", 0.5787, 0.3281, 0.7455], ["Al", 0.2478, 0.4136, 0.815], ["O", 0.386, 0.9528, 0.6892], ["Al", 0.5321, 0.4539, 0.7145], ["O", 0.6738, 0.7055, 0.8322], ["Al", 0.2488, 0.4567, 0.7247], ["O", 0.3666, 0.3772, 0.4564], ["O", 0.6901, 0.7903, 0.6852], ["O", 0.5252, 0.5399, 0.4791], ["O", 0.3609, 0.9681, 0.9741], ["O", 0.6507, 0.6084, 0.9793], ["O", 0.1698, 0.1006, 0.6817], ["O", 0.9586, 0.1049, 0.8618], ["O", 0.8977, 0.8792, 0.9774], ["O", 0.0943, 0.7254, 0.6298], ["O", 0.3744, 0.1606, 0.6633], ["Al", 0.8457, 0.9137, 0.7957], ["O", 0.0191, 0.5262, 0.9029], ["O", 0.167, 0.39, 0.8594], ["Si", 0.8685, 0.2119, 0.8735], ["Al", 0.132, 0.8127, 0.5879], ["O", 0.3236, 0.278, 0.9276], ["Al", 0.3637, 0.422, 0.9339], ["O", 0.4413, 0.8544, 0.6094], ["O", 0.6981, 0.0305, 0.962], ["O", 0.0896, 0.3098, 0.9316], ["O", 0.9631, 0.5528, 0.4887], ["O", 0.4268, 0.401, 0.9861], ["Al", 0.9391, 0.1595, 0.76], ["O", 0.9627, 0.0138, 0.7859], ["O", 0.5402, 0.9008, 0.8211], ["O", 0.8608, 0.8665, 0.4376], ["O", 0.7601, 0.5539, 0.62], ["O", 0.5648, 0.1469, 0.8029], ["Al", 0.7978, 0.7871, 0.5153], ["O", 0.5105, 0.6865, 0.7807], ["O", 0.1039, 0.2132, 0.5775], ["Si", 0.3383, 0.9322, 0.591], ["O", 0.2, 0.2048, 0.4886], ["Al", 0.1587, 0.7063, 0.7213], ["O", 0.7046, 0.723, 0.5506], ["Al", 0.4774, 0.4521, 0.525], ["O", 0.8523, 0.6279, 0.6906], ["O", 0.8351, 0.6635, 0.8881], ["O", 0.6652, 0.5359, 0.7102], ["O", 0.1052, 0.7239, 0.9595], ["O", 0.9536, 0.7849, 0.5135], ["O", 0.6989, 0.3165, 0.6039], ["O", 0.4317, 0.1198, 0.7468], ["Al", 0.6989, 0.642, 0.669], ["O", 0.097, 0.6442, 0.4439], ["O", 0.939, 0.3336, 0.8733], ["O", 0.1626, 0.0075, 0.8327], ["O", 0.2738, 0.3147, 0.7106], ["O", 0.5157, 0.4095, 0.6651], ["O", 0.1429, 0.6704, 0.55], ["O", 0.2099, 0.8453, 0.7052], ["O", 0.6064, 0.0948, 0.8914], ["O", 0.9431, 0.1089, 0.6337], ["Si", 0.6743, 0.1399, 0.9309], ["Al", 0.3413, 0.8318, 0.5053], ["Al", 0.814, 0.4201, 0.5989], ["O", 0.2542, 0.2845, 0.6256], ["O", 0.7988, 0.9458, 0.516], ["Si", 0.3693, 0.6051, 0.8699], ["O", 0.7097, 0.7192, 0.4757], ["O", 0.0222, 0.6873, 0.745], ["O", 0.3155, 0.6357, 0.6145], ["O", 0.6777, 0.8577, 0.8897], ["Al", 0.3661, 0.1888, 0.6102], ["O", 0.1931, 0.1075, 0.9027], ["O", 0.8043, 0.3342, 0.6915], ["Si", 0.1563, 0.7399, 0.9128], ["O", 0.7609, 0.156, 0.4789], ["O", 0.2791, 0.707, 0.7538], ["Si", 0.0467, 0.0823, 0.8223], ["O", 0.2211, 0.9236, 0.6217], ["O", 0.5978, 0.239, 0.9564], ["O", 0.4691, 0.7599, 0.5119], ["O", 0.0468, 0.2043, 0.7954], ["Al", 0.6543, 0.622, 0.5882], ["O", 0.9389, 0.3527, 0.6193], ["O", 0.3974, 0.5014, 0.7384], ["O", 0.1797, 0.1563, 0.9807], ["O", 0.6027, 0.1802, 0.6808], ["O", 0.1638, 0.476, 0.7715], ["O", 0.8265, 0.4476, 0.5459], ["Si", 0.2275, 0.2314, 0.6741], ["O", 0.1492, 0.4864, 0.6038], ["Al", 0.9094, 0.7583, 0.7133], ["O", 0.9466, 0.1503, 0.708], ["Al", 0.1043, 0.3391, 0.6129], ["Al", 0.379, 0.8767, 0.9329], ["O", 0.5002, 0.2459, 0.5993], ["O", 0.0196, 0.3479, 0.5135], ["O", 0.0503, 0.7435, 0.8811], ["Al", 0.9672, 0.9526, 0.5203], ["O", 0.3632, 0.9217, 0.4614], ["O", 0.3908, 0.8908, 0.7635], ["Si", 0.9668, 0.6289, 0.8717], ["Si", 0.3552, 0.8294, 0.7212], ["Al", 0.1753, 0.6026, 0.6396], ["O", 0.9856, 0.584, 0.8259], ["O", 0.184, 0.5706, 0.6925], ["Si", 0.5441, 0.7521, 0.8217], ["Al", 0.3806, 0.6142, 0.7752], ["O", 0.8042, 0.1924, 0.9177], ["O", 0.0892, 0.3015, 0.6675], ["O", 0.41, 0.9575, 0.8871], ["Si", 0.7019, 0.0556, 0.5081], ["O", 0.3333, 0.4781, 0.5385], ["Si", 0.0575, 0.3944, 0.8899], ["Al", 0.4994, 0.9935, 0.7747], ["O", 0.8065, 0.8482, 0.7477], ["O", 0.4676, 0.761, 0.9488], ["Al", 0.5823, 0.295, 0.6415]]}, "structure_after_r2scan": {"lattice_angstrom": [[11.361, 0.0, 0.0], [0.0, 11.361, 0.0], [0.0, 0.0, 32.672]], "sites_fractional": [["Ge", 0.9727, 0.9662, 0.4282], ["Ge", 0.2481, 0.2605, 0.4448], ["Ge", 0.9913, 0.5237, 0.4327], ["Ge", 0.2149, 0.74, 0.4297], ["Ge", 0.4794, 0.9795, 0.4372], ["Ge", 0.7601, 0.2544, 0.4381], ["Ge", 0.4618, 0.4696, 0.433], ["Ge", 0.7453, 0.7602, 0.4238], ["Ge", 0.1172, 0.3726, 0.3973], ["Ge", 0.3675, 0.129, 0.3981], ["Ge", 0.1177, 0.8758, 0.385], ["Ge", 0.3624, 0.6208, 0.3926], ["Ge", 0.6131, 0.3615, 0.3946], ["Ge", 0.8762, 0.1296, 0.3919], ["Ge", 0.6049, 0.8772, 0.3879], ["Ge", 0.8577, 0.6178, 0.3861], ["Ge", 0.0007, 0.2511, 0.3484], ["Ge", 0.2529, 0.004, 0.3487], ["Ge", 0.994, 0.743, 0.3455], ["Ge", 0.2416, 0.4944, 0.3489], ["Ge", 0.4924, 0.2421, 0.3489], ["Ge", 0.7463, 0.0016, 0.3486], ["Ge", 0.4901, 0.7425, 0.3471], ["Ge", 0.7362, 0.4861, 0.3474], ["Ge", 0.125, 0.125, 0.3043], ["Ge", 0.375, 0.375, 0.3043], ["Ge", 0.125, 0.625, 0.3043], ["Ge", 0.375, 0.875, 0.3043], ["Ge", 0.625, 0.125, 0.3043], ["Ge", 0.875, 0.375, 0.3043], ["Ge", 0.625, 0.625, 0.3043], ["Ge", 0.875, 0.875, 0.3043], ["Ge", 0.0, 0.0, 0.2608], ["Ge", 0.25, 0.25, 0.2608], ["Ge", 0.0, 0.5, 0.2608], ["Ge", 0.25, 0.75, 0.2608], ["Ge", 0.5, 0.0, 0.2608], ["Ge", 0.75, 0.25, 0.2608], ["Ge", 0.5, 0.5, 0.2608], ["Ge", 0.75, 0.75, 0.2608], ["Ge", 0.125, 0.375, 0.2173], ["Ge", 0.375, 0.125, 0.2173], ["Ge", 0.125, 0.875, 0.2173], ["Ge", 0.375, 0.625, 0.2173], ["Ge", 0.625, 0.375, 0.2173], ["Ge", 0.875, 0.125, 0.2173], ["Ge", 0.625, 0.875, 0.2173], ["Ge", 0.875, 0.625, 0.2173], ["Ge", 0.0, 0.25, 0.1739], ["Ge", 0.25, 0.0, 0.1739], ["Ge", 0.0, 0.75, 0.1739], ["Ge", 0.25, 0.5, 0.1739], ["Ge", 0.5, 0.25, 0.1739], ["Ge", 0.75, 0.0, 0.1739], ["Ge", 0.5, 0.75, 0.1739], ["Ge", 0.75, 0.5, 0.1739], ["Ge", 0.125, 0.125, 0.1304], ["Ge", 0.375, 0.375, 0.1304], ["Ge", 0.125, 0.625, 0.1304], ["Ge", 0.375, 0.875, 0.1304], ["Ge", 0.625, 0.125, 0.1304], ["Ge", 0.875, 0.375, 0.1304], ["Ge", 0.625, 0.625, 0.1304], ["Ge", 0.875, 0.875, 0.1304], ["Ge", 1.0, 0.0067, 0.0855], ["Ge", 0.2514, 0.248, 0.0875], ["Ge", 0.0024, 0.5017, 0.0866], ["Ge", 0.2528, 0.7512, 0.0857], ["Ge", 0.5068, 0.9951, 0.0852], ["Ge", 0.7568, 0.2448, 0.0861], ["Ge", 0.5024, 0.4996, 0.0881], ["Ge", 0.7532, 0.7468, 0.0871], ["Ge", 0.1276, 0.3754, 0.0438], ["Ge", 0.3895, 0.1352, 0.045], ["Ge", 0.1307, 0.885, 0.0439], ["Ge", 0.3922, 0.633, 0.0434], ["Ge", 0.6361, 0.3791, 0.047], ["Ge", 0.8816, 0.1319, 0.0364], ["Ge", 0.6312, 0.8616, 0.0407], ["Ge", 0.8884, 0.6357, 0.0426], ["Ge", 0.9727, 0.3068, 0.9936], ["Ge", 0.2523, 0.0242, 0.0059], ["Ge", 0.9976, 0.7791, 0.9984], ["Ge", 0.2821, 0.4833, 0.0085], ["Ge", 0.5091, 0.2708, 0.0014], ["Ge", 0.7784, 0.9687, 0.0012], ["Ge", 0.5367, 0.713, 0.9922], ["Ge", 0.7541, 0.5109, 0.0055], ["Si", 0.6859, 0.884, 0.7115], ["O", 0.5672, 0.9967, 0.4816], ["O", 0.7433, 0.1797, 0.7643], ["Si", 0.6758, 0.1472, 0.8095], ["O", 0.5588, 0.925, 0.728], ["O", 0.3181, 0.2993, 0.7999], ["Al", 0.6608, 0.2291, 0.7202], ["Si", 0.8934, 0.4166, 0.5064], ["O", 0.4228, 0.6943, 0.8599], ["Al", 0.0639, 0.6864, 0.5016], ["O", 0.2271, 0.6326, 0.8955], ["O", 0.8266, 0.8198, 0.8374], ["O", 0.5523, 0.6502, 0.6338], ["O", 0.6504, 0.1063, 0.5478], ["O", 0.8743, 0.4385, 0.7565], ["O", 0.2954, 0.5349, 0.8238], ["O", 0.3993, 0.4779, 0.8938], ["O", 0.278, 0.8897, 0.5428], ["Al", 0.227, 0.9797, 0.8759], ["Al", 0.5744, 0.6531, 0.5091], ["Al", 0.8938, 0.0032, 0.6804], ["Si", 0.1798, 0.1919, 0.9381], ["Al", 0.441, 0.236, 0.7794], ["Al", 0.442, 0.0681, 0.6998], ["Al", 0.5811, 0.2345, 0.5631], ["Al", 0.2207, 0.5563, 0.5708], ["Al", 0.7841, 0.4641, 0.7159], ["O", 0.7632, 0.2098, 0.8407], ["Al", 0.2016, 0.9418, 0.6682], ["Al", 0.9784, 0.5307, 0.7775], ["O", 0.3131, 0.0462, 0.5979], ["O", 0.9399, 0.8607, 0.6892], ["O", 0.3873, 0.7159, 0.6912], ["O", 0.9502, 0.0932, 0.5341], ["Al", 0.9819, 0.0739, 0.5878], ["O", 0.8597, 0.408, 0.9802], ["O", 0.5155, 0.3147, 0.5259], ["O", 0.9966, 0.9149, 0.575], ["Al", 0.4059, 0.7017, 0.6382], ["Al", 0.0658, 0.1995, 0.5239], ["O", 0.0348, 0.9665, 0.4764], ["O", 0.2099, 0.8508, 0.91], ["Al", 0.5462, 0.9452, 0.8693], ["O", 0.538, 0.5533, 0.5521], ["O", 0.8247, 0.3795, 0.4633], ["O", 0.2117, 0.749, 0.4843], ["O", 0.7432, 0.9971, 0.691], ["O", 0.6839, 0.005, 0.8102], ["O", 0.2333, 0.4931, 0.9587], ["Si", 0.7317, 0.7506, 0.8647], ["Al", 0.9037, 0.2395, 0.6652], ["O", 0.5422, 0.313, 0.7441], ["Al", 0.2124, 0.3937, 0.817], ["O", 0.3476, 0.9388, 0.6894], ["Al", 0.4974, 0.4368, 0.7131], ["O", 0.645, 0.6784, 0.8335], ["Al", 0.209, 0.4329, 0.7276], ["O", 0.3553, 0.3735, 0.4561], ["O", 0.7004, 0.768, 0.6836], ["O", 0.5175, 0.5253, 0.4793], ["O", 0.3439, 0.9599, 0.9703], ["O", 0.6457, 0.6023, 0.9791], ["O", 0.1359, 0.0762, 0.6743], ["O", 0.9439, 0.0852, 0.8662], ["O", 0.887, 0.8745, 0.9777], ["O", 0.0424, 0.6905, 0.6341], ["O", 0.3428, 0.1584, 0.6733], ["Al", 0.8019, 0.9088, 0.7968], ["O", 0.9935, 0.5141, 0.9059], ["O", 0.1457, 0.3738, 0.8652], ["Si", 0.8542, 0.1918, 0.8773], ["Al", 0.0743, 0.7852, 0.5944], ["O", 0.3, 0.2609, 0.9337], ["Al", 0.3422, 0.4052, 0.9349], ["O", 0.4114, 0.8273, 0.6074], ["O", 0.6769, 0.0142, 0.9639], ["O", 0.0656, 0.2964, 0.9387], ["O", 0.9606, 0.5403, 0.4887], ["O", 0.4169, 0.395, 0.9855], ["Al", 0.9068, 0.1528, 0.7622], ["O", 0.9222, 0.0065, 0.7893], ["O", 0.5114, 0.8719, 0.8194], ["O", 0.8508, 0.8689, 0.4357], ["O", 0.7334, 0.5414, 0.6184], ["O", 0.5458, 0.1919, 0.8152], ["Al", 0.7806, 0.7777, 0.5154], ["O", 0.477, 0.6608, 0.7816], ["O", 0.0801, 0.1974, 0.5791], ["Si", 0.3099, 0.9094, 0.5896], ["O", 0.1856, 0.1984, 0.4885], ["Al", 0.1191, 0.6846, 0.7212], ["O", 0.6873, 0.7107, 0.5499], ["Al", 0.4495, 0.4494, 0.5251], ["O", 0.8281, 0.5952, 0.6907], ["O", 0.8088, 0.6513, 0.8893], ["O", 0.6328, 0.518, 0.7097], ["O", 0.0882, 0.7161, 0.9598], ["O", 0.9363, 0.7758, 0.5129], ["O", 0.6702, 0.3058, 0.6029], ["O", 0.4348, 0.0932, 0.7546], ["Al", 0.6783, 0.6175, 0.6678], ["O", 0.0791, 0.6527, 0.4431], ["O", 0.9205, 0.3156, 0.8789], ["O", 0.1376, 0.9941, 0.8324], ["O", 0.2177, 0.287, 0.7175], ["O", 0.4871, 0.3905, 0.6636], ["O", 0.1194, 0.6747, 0.5535], ["O", 0.1757, 0.8195, 0.7014], ["O", 0.5894, 0.0761, 0.892], ["O", 0.9073, 0.0937, 0.6346], ["Si", 0.6546, 0.1217, 0.9319], ["Al", 0.3409, 0.8286, 0.5005], ["Al", 0.7879, 0.4077, 0.5971], ["O", 0.2266, 0.2751, 0.63], ["O", 0.7787, 0.9363, 0.5144], ["Si", 0.3378, 0.5832, 0.8696], ["O", 0.7044, 0.7073, 0.4741], ["O", 0.9831, 0.6673, 0.7452], ["O", 0.2805, 0.6171, 0.6183], ["O", 0.643, 0.838, 0.8889], ["Al", 0.3408, 0.1776, 0.6194], ["O", 0.1708, 0.0948, 0.904], ["O", 0.7691, 0.3149, 0.6917], ["Si", 0.1335, 0.7278, 0.9124], ["O", 0.7447, 0.143, 0.4751], ["O", 0.2417, 0.6846, 0.7527], ["Si", 0.0192, 0.0675, 0.8235], ["O", 0.1897, 0.8734, 0.6182], ["O", 0.5787, 0.2246, 0.9559], ["O", 0.4687, 0.7552, 0.5033], ["O", 0.0191, 0.1908, 0.7974], ["Al", 0.6281, 0.6163, 0.5883], ["O", 0.9083, 0.3361, 0.6189], ["O", 0.3604, 0.4803, 0.7373], ["O", 0.1562, 0.1342, 0.9834], ["O", 0.573, 0.1596, 0.6822], ["O", 0.1264, 0.4582, 0.7746], ["O", 0.8107, 0.4403, 0.5447], ["Si", 0.1897, 0.2126, 0.6767], ["O", 0.1188, 0.4695, 0.6019], ["Al", 0.869, 0.7376, 0.711], ["O", 0.9188, 0.1368, 0.7101], ["Al", 0.0754, 0.3226, 0.6139], ["Al", 0.3631, 0.8636, 0.9304], ["O", 0.4781, 0.2126, 0.6029], ["O", 1.0, 0.3305, 0.5132], ["O", 0.0236, 0.7305, 0.882], ["Al", 0.9483, 0.9409, 0.5206], ["O", 0.3517, 0.903, 0.4522], ["O", 0.3467, 0.868, 0.763], ["Si", 0.9405, 0.6148, 0.8738], ["Si", 0.317, 0.8092, 0.7197], ["Al", 0.1385, 0.5766, 0.6416], ["O", 0.9551, 0.5675, 0.8283], ["O", 0.1464, 0.5447, 0.6942], ["Si", 0.515, 0.7235, 0.8228], ["Al", 0.3446, 0.5935, 0.7743], ["O", 0.7859, 0.172, 0.9204], ["O", 0.0539, 0.2825, 0.6675], ["O", 0.3881, 0.9467, 0.8843], ["Si", 0.6829, 0.0473, 0.5055], ["O", 0.3054, 0.4868, 0.536], ["Si", 0.0347, 0.3819, 0.895], ["Al", 0.4711, 0.9462, 0.772], ["O", 0.7729, 0.8338, 0.75], ["O", 0.4534, 0.7513, 0.9492], ["Al", 0.5615, 0.2761, 0.6426]]}, "definitions": "The barrier for holes is the channel's valence edge less the insulator's, and that for electrons is the insulator's conduction edge less the channel's. By our own rule, the glass's valence edge passes over one filled level for every 20 anions, which in oxides usually puts it 0.2 to 0.7 eV under the highest, and with nitrogen can put it further. Its conduction edge passes over up to as many empty levels that are spread over fewer than ten atoms.", "run_times": ["r²SCAN and HSE06 on the channel's crystal in our DFT code (8 atoms): 44 s on 16 vCPUs (Intel Xeon).", "melt, quench and vibrations of the glass with PET-MAD, 6 runs (122 atoms): 1,939 to 2,261 s each on 4 vCPUs (AMD EPYC, Intel Xeon).", "r²SCAN relaxation of the glass in our DFT code, 6 runs (122 atoms): 97 to 336 s each on 16 vCPUs (AMD EPYC, Intel Xeon).", "levels of the glass in our DFT code, once with HSE06 and twice with dielectric-dependent PBE0, 6 runs (122 atoms): 254 to 381 s each on 16 vCPUs (Intel Xeon).", "melt and quench of the insulator on the channel with PET-MAD, 10 runs (255 atoms): 656 to 3,814 s each on 16 vCPUs (AMD EPYC, Intel Xeon).", "r²SCAN relaxation of the stack in our DFT code, 10 runs (255 atoms): 214 to 877 s each on 16 vCPUs (AMD EPYC, Intel Xeon)."]}